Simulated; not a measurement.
{"formula": "SrNi4Sb2", "space_group": "R-3m", "property": "Mössbauer parameters", "of": {"nucleus": "121Sb"}, "method": {"name": "r²SCAN", "program": "dft", "known_error": "In our tests its isomer shifts missed 16 measured ones by 0.5 mm/s on average, and its quadrupole couplings missed 83 measured ones of various elements, three of them Sb's, by 10% in the median."}, "notes": ["The parameters are for atoms at rest. Velocities are for the γ ray of 37.13 keV. The coupling is eQVzz, for the ground level's tabulated quadrupole moment Q of −543 mb (Stone, IAEA, INDC(NDS)-0833, 2021).", "The isomer shift is against InSb, from the density at the nucleus by a straight line that is fitted to the measured shifts of 16 sites. In our tests that line put InSb itself at +0.47 mm/s, and not at zero. How well it ranks similar crystals hasn't been tested.", "Spin–orbit coupling is left out, which can move the gradients at and beside Sb. In our tests it moved some heavy elements' by next to nothing, and Bi's in Bi₂Se₃ by over half."], "structure": {"cell": {"a": 4.151, "c": 25.258}, "sites": [["Sr", "3a", 0, 0, 0], ["Ni", "6c", 0, 0, 0.1447], ["Ni", "6c", 0, 0, 0.4522], ["Sb", "6c", 0, 0, 0.244]], "relaxed_in": "r²SCAN", "starting_structure": "a guess, made by putting other elements into a known structure and scaling its cell"}, "values": {"sites": {"Sb": {"isomer_shift_mm_per_s": 2.06, "quadrupole_coupling_mm_per_s": 4.11, "Vzz_1e21_V_per_m2": -9.36, "asymmetry": 0, "Vzz_axis": "along c (towards a neighbouring Ni)"}}}, "ground_state": {"method": "r²SCAN", "program": "dft", "energy_above_hull_meV_per_atom": 34, "magnetic_order": "none"}, "notes_on_the_results": {"notes": ["By Löwdin's projections, Sb's valence shell holds 1.52 s and 3.79 p electrons, of which the p orbital along the axis of Vzz holds 1.32 electrons, and the two across it 1.24 each on average. These counts move charge from anions to cations, so they compare only between sites with like neighbours, and to about 0.03 electron. In our tests an imbalance of under 0.2 electron followed the gradient poorly. In a few test crystals an s electron was worth about −19 mm/s of shift, and a p electron +1."]}, "run_times": {"this_property": ["r²SCAN single point with electric field gradients (7 atoms, 3,200 k-points): 15 s on 16 vCPUs (AMD EPYC).", "r²SCAN single point with electric field gradients (7 atoms, 1,728 k-points): 26 s on 4 vCPUs (AMD EPYC).", "r²SCAN single point (7 atoms, 722 k-points): 23 s on 4 vCPUs (Intel Xeon).", "Together these used 7.3 vCPU-minutes."]}}